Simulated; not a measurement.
{"material": "amorphous Sn₇₃W₁₆In₁₁ oxide", "family": "amorphous oxide semiconductors", "design": {"base": "Sn", "second": "In", "second_percent": 11, "third": "W", "third_percent": 16, "fourth": null, "fourth_percent": 0}, "nominal_atomic_percent": {"In": 3.54, "O": 67.79, "Sn": 23.51, "W": 5.15}, "method": "One cell of this glass, which learned potentials quenched from the melt and DFT then relaxed. One cell's values scatter about the glass's. Springs kept the hot anions from pairing. So fast a quench leaves more disorder than a real glass has, and the composition may really crystallise or unmix. VASP then calculated the cells in r²SCAN+rVV10 at one k-point, without spin. A cell counts as relaxed if no force is over 0.15 eV/Å. A learned potential proposes how the ions follow a strain or a field, and directions in which it slides are pinned. That can leave one cell's modulus a fifth too high. The moduli are Voigt's averages, an upper bound. Neighbours are counted within 1.32 times the cation's usual distance to its three nearest anions, and their means are over the cations. The mean bond length averages each kind of bond's median. The formation energy is from the elements' crystals and molecules, whose runs had their own cutoff and k-meshes, with no correction. The electrons' responses are plain r²SCAN's. The spectrum is of independent electrons on a finer mesh, with the empty bands raised by HSE06's shift. Tauc's line is fitted where α is 30,000 to 200,000 per cm, and no gap is given where it ends well below the cells' lowest transitions. The index is at 633 nm, from ε∞ in a finite field, with that spectrum's dispersion.", "check_against_measurements": {"summary": "Against measurements on dense films and bulk glasses of oxides and oxynitrides, this method's mean error, and its root-mean-square error in a change, were: density 1% low and 5% (45 cases); Young's modulus 18% low and 21% (29 cases); index 1% high and 3% (34 cases); dielectric constant κ 3% low and 37% (76 cases); Tauc gap 13% low and 23% (31 cases, and 1 with no value). Over amorphous materials of all sorts, they were 1% high and 2% for 50 bond lengths, and 1% high and 13% for 53 coordination numbers. No formation energy or thermal conductivity was compared.", "properties": {"density": {"bar": "met", "least_change_taken_as_resolved": "12%"}, "Young's modulus": {"bar": "missed, with an error in a change of 21% (23% among films), against a bar of 11% and 64% for predicting no change", "least_change_taken_as_resolved": "26%"}, "refractive index": {"bar": "missed, with an error in a change of 4.1% among films, against a bar of 3.5% and 19% for predicting no change", "least_change_taken_as_resolved": "7%"}, "dielectric constant κ": {"bar": "missed, with an error in a change of 37% (45% among films), against a bar of 15% and 90% for predicting no change", "least_change_taken_as_resolved": "57%"}, "mean bond length": {"bar": "missed, with an error in a change of 2.7% among films, against a bar of 2% and 22% for predicting no change", "least_change_taken_as_resolved": "4%"}, "mean coordination number": {"bar": "missed, with an error in a change of 13% (15% among films), against a bar of 10% and 69% for predicting no change", "least_change_taken_as_resolved": "17%"}}}, "atoms_in_the_cell": {"In": 4, "O": 69, "Sn": 24, "W": 5}, "density_g_per_cm3": 6.337, "youngs_modulus_gpa": 108.917, "mean_coordination": 5.697, "mean_bond_length_angstrom": 2.043, "formation_energy_ev_per_atom": -1.817, "bulk_modulus_gpa": 89.658, "shear_modulus_gpa": 41.971, "failures": [], "structure_from_the_learned_potential": {"cubic_cell_side_angstrom": 11.207, "positions_angstrom": {"In": [[3.164, 2.971, 4.828], [10.538, 6.341, 8.599], [9.764, 0.295, 5.538], [1.73, 7.004, 10.833]], "O": [[4.633, 3.348, 6.454], [9.229, 7.097, 7.117], [3.771, 7.834, 1.945], [8.658, 5.289, 9.464], [9.469, 2.311, 5.034], [8.566, 0.802, 0.817], [10.477, 2.15, 2.614], [3.456, 5.629, 6.831], [7.511, 9.288, 0.25], [4.769, 2.604, 3.555], [8.793, 10.878, 7.414], [1.413, 3.563, 5.751], [6.819, 0.267, 10.055], [0.242, 5.057, 7.29], [6.897, 9.201, 8.053], [4.976, 9.329, 10.409], [4.034, 9.025, 7.332], [1.377, 6.614, 1.699], [2.854, 5.089, 4.176], [11.105, 1.405, 6.945], [5.716, 6.86, 10.568], [4.712, 10.171, 1.565], [5.319, 10.836, 4.425], [5.535, 5.311, 5.036], [0.583, 7.882, 9.251], [2.934, 2.942, 0.866], [10.291, 10.126, 10.714], [7.696, 2.897, 10.041], [5.749, 4.343, 8.706], [5.069, 5.655, 2.386], [6.868, 2.14, 7.759], [0.508, 0.178, 1.387], [0.647, 8.945, 3.034], [5.974, 3.937, 0.747], [5.767, 6.732, 7.561], [3.017, 1.007, 5.74], [8.83, 3.779, 1.073], [9.366, 7.389, 3.993], [3.048, 0.427, 10.939], [1.853, 2.561, 3.212], [6.634, 7.939, 2.485], [10.533, 5.011, 2.418], [1.876, 10.068, 6.489], [8.117, 10.203, 4.978], [4.721, 1.926, 10.036], [0.138, 5.458, 10.373], [5.1, 0.24, 7.398], [1.495, 7.521, 6.619], [7.778, 5.034, 3.763], [9.344, 3.239, 7.859], [7.426, 2.669, 2.838], [5.79, 1.198, 1.255], [1.856, 9.157, 0.391], [2.816, 1.894, 8.328], [0.745, 6.801, 4.444], [3.312, 3.96, 9.653], [9.206, 9.78, 2.36], [10.459, 9.461, 5.946], [2.919, 9.145, 4.376], [9.965, 4.772, 5.079], [3.27, 7.524, 9.298], [1.019, 1.74, 10.308], [0.381, 0.283, 4.337], [1.51, 10.52, 8.854], [9.802, 7.216, 1.006], [2.728, 0.201, 2.723], [7.32, 7.752, 5.426], [7.388, 4.813, 6.847], [3.279, 5.696, 0.35]], "Sn": [[4.87, 4.947, 10.626], [8.506, 8.949, 6.69], [3.131, 5.913, 2.374], [5.517, 8.265, 0.93], [7.915, 8.737, 3.657], [7.346, 2.445, 0.762], [6.049, 4.177, 3.118], [1.667, 0.711, 7.282], [1.621, 5.62, 5.827], [2.564, 9.404, 2.3], [4.724, 0.661, 2.871], [10.899, 7.034, 2.719], [1.081, 10.84, 10.771], [8.441, 6.042, 5.443], [9.87, 5.302, 0.456], [10.697, 3.34, 6.355], [5.218, 8.153, 8.808], [7.006, 0.09, 8.126], [2.098, 8.66, 8.124], [4.819, 2.183, 8.022], [9.272, 3.637, 3.334], [5.042, 0.061, 10.941], [0.944, 8.787, 5.071], [3.954, 10.36, 5.777]], "W": [[0.769, 1.213, 2.865], [7.845, 3.883, 8.556], [2.742, 2.368, 10.46], [8.91, 10.268, 0.661], [5.203, 5.21, 6.757]]}}, "structure_relaxed_by_dft": {"cubic_cell_side_angstrom": 11.179, "positions_angstrom": {"In": [[3.159, 2.97, 4.814], [10.5, 6.321, 8.592], [9.739, 0.294, 5.53], [1.721, 6.992, 10.807]], "O": [[4.658, 3.329, 6.408], [9.204, 7.076, 7.114], [3.754, 7.818, 1.935], [8.6, 5.292, 9.458], [9.431, 2.308, 5.043], [8.541, 0.775, 0.822], [10.438, 2.132, 2.622], [3.445, 5.595, 6.837], [7.467, 9.244, 0.257], [4.758, 2.6, 3.532], [8.802, 10.848, 7.422], [1.417, 3.537, 5.762], [6.814, 0.258, 10.033], [0.249, 5.049, 7.288], [6.892, 9.172, 8.047], [4.947, 9.312, 10.372], [4.033, 8.99, 7.298], [1.361, 6.619, 1.7], [2.839, 5.087, 4.174], [11.073, 1.403, 6.95], [5.708, 6.84, 10.55], [4.711, 10.149, 1.562], [5.328, 10.807, 4.406], [5.518, 5.316, 5.008], [0.574, 7.869, 9.223], [2.947, 2.938, 0.856], [10.266, 10.084, 10.666], [7.689, 2.859, 10.014], [5.736, 4.318, 8.689], [5.046, 5.639, 2.369], [6.871, 2.131, 7.718], [0.498, 0.178, 1.373], [0.635, 8.933, 3.025], [5.981, 3.938, 0.745], [5.771, 6.711, 7.549], [3.028, 1.002, 5.719], [8.828, 3.744, 1.059], [9.319, 7.375, 3.981], [3.037, 0.427, 10.885], [1.845, 2.579, 3.2], [6.586, 7.91, 2.503], [10.495, 5.004, 2.417], [1.863, 10.045, 6.465], [8.071, 10.199, 4.985], [4.72, 1.94, 10.002], [0.135, 5.432, 10.357], [5.097, 0.23, 7.385], [1.517, 7.501, 6.596], [7.76, 5.021, 3.747], [9.339, 3.253, 7.863], [7.416, 2.652, 2.834], [5.769, 1.206, 1.239], [1.858, 9.141, 0.374], [2.824, 1.894, 8.296], [0.729, 6.78, 4.44], [3.292, 3.98, 9.61], [9.173, 9.74, 2.363], [10.424, 9.422, 5.921], [2.919, 9.123, 4.356], [9.947, 4.765, 5.08], [3.267, 7.491, 9.27], [1.011, 1.747, 10.271], [0.396, 0.287, 4.342], [1.517, 10.497, 8.822], [9.755, 7.207, 0.994], [2.715, 0.216, 2.706], [7.287, 7.736, 5.43], [7.363, 4.786, 6.821], [3.252, 5.676, 0.353]], "Sn": [[4.85, 4.938, 10.607], [8.489, 8.922, 6.684], [3.11, 5.905, 2.371], [5.501, 8.249, 0.927], [7.866, 8.727, 3.664], [7.337, 2.426, 0.757], [6.038, 4.167, 3.091], [1.668, 0.714, 7.253], [1.616, 5.603, 5.824], [2.545, 9.386, 2.287], [4.716, 0.664, 2.857], [10.855, 7.027, 2.716], [1.072, 10.818, 10.73], [8.412, 6.022, 5.437], [9.827, 5.29, 0.455], [10.673, 3.333, 6.354], [5.207, 8.129, 8.785], [7.008, 0.091, 8.107], [2.095, 8.636, 8.105], [4.824, 2.176, 7.986], [9.251, 3.622, 3.341], [5.027, 0.067, 10.902], [0.944, 8.766, 5.054], [3.955, 10.328, 5.756]], "W": [[0.778, 1.213, 2.858], [7.816, 3.869, 8.543], [2.739, 2.378, 10.411], [8.888, 10.215, 0.654], [5.198, 5.194, 6.732]]}}, "run_times": ["melt and quench on the learned potential PET-MAD-S 1.6 (with VASP's single points, to correct its pressure), 6 runs (98 to 102 atoms): 2,459 to 6,187 s each on 16 vCPUs (AMD EPYC, Intel Xeon).", "r²SCAN+rVV10 relaxation in VASP, 6 runs (98 to 102 atoms): 646 to 3,973 s each on 16 vCPUs (AMD EPYC, Intel Xeon).", "r²SCAN response to a field in VASP, 4 runs (98 to 102 atoms): 2,354 to 3,641 s each on 16 vCPUs (AMD EPYC).", "r²SCAN+rVV10 force constants in VASP, 4 runs (98 to 102 atoms): 772 to 1,774 s each on 16 vCPUs (AMD EPYC, Intel Xeon).", "r²SCAN+rVV10 elastic constants in VASP, 5 runs (98 to 102 atoms): 1,516 to 2,320 s each on 16 vCPUs (AMD EPYC, Intel Xeon).", "HSE06 levels in VASP, 4 runs (98 to 102 atoms): 235 to 410 s each on 16 vCPUs (AMD EPYC).", "r²SCAN optical spectrum in VASP, 4 runs (98 to 102 atoms): 1,111 to 2,467 s each on 16 vCPUs (AMD EPYC, Intel Xeon).", "r²SCAN+rVV10 elastic constants in VASP, with no result: 1,682 s on 16 vCPUs (AMD EPYC)."]}